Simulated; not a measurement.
{"formula": "InAlN2", "space_group": "Pmc2_1", "property": "vacancy", "of": {"defect": "N vacancy", "site": ["N", "2b", 0.5, 0.3659, 0.1484], "charge": 0}, "method": {"name": "r²SCAN supercell, relaxed in a fixed cell", "program": "dft", "known_error": "In 25 pure metals the vacancy's energy was 0.3 eV from the measured one on average and up to 1.1 eV off, and five vacancies other than O's in compounds with a gap were 0.2 to 1.1 eV too low; no alloy or metallic compound was checked, and of magnetic compounds only two oxides, whose O vacancies were 0.3 and 0.9 eV too high."}, "notes": ["It is in a supercell of 64 atoms that repeats every 10.3 Å.", "In the compound the chemical potential of N is at most its element's, and wherever it is lower, the vacancy costs less by as much.", "This functional tends to spread electrons that may really be localised, with a distortion and a deep level, and no starting structure was made to localise one.", "Only the neutral defect was calculated, though in a crystal with a gap a charged one may cost less.", "An element's sites are numbered in the order in which the structure lists them.", "The remaining notes are on the crystal's structure and ground state.", "The gap in r²SCAN is typically 20 to 30% too narrow, by our tests."], "caution": "Some of these results are doubtful; see the notes after them.", "values": {"formation_energy_with_its_atom_put_in_its_element_eV": 2.76, "the_same_with_no_atom_moved_eV": 3.28, "element_as": "N₂ molecules", "change_of_net_moment_muB": null}, "structure": {"cell": {"a": 3.294, "b": 5.771, "c": 5.372}, "sites": [["In", "2a", 0, 0.176, 0], ["Al", "2b", 0.5, 0.3394, 0.4984], ["N", "2a", 0, 0.1893, 0.5937], ["N", "2b", 0.5, 0.3659, 0.1484]], "relaxed_in": "r²SCAN", "starting_structure": "an ordered model of a disordered alloy, made by putting other elements into a structure from the Materials Project or the Crystallography Open Database and relaxing it with the learned potential PET-OMat"}, "ground_state": {"method": "r²SCAN", "program": "dft", "energy_above_hull_meV_per_atom": 39, "magnetic_order": "none"}, "notes_on_the_results": {"notes": ["Of the sites that DFT relaxed, the cheapest is N2.", "Relaxing moves the nearest atoms: 2 Al by 0.21 Å outwards on average; 2 In by 0.18 Å inwards on average.", "It has no moment in this cell, where both spins share an odd number of electrons equally, though a lone vacancy would have at least one unpaired. The crystal's gap in r²SCAN is 1.78 eV, and the vacancy leaves 1.0 electrons in the conduction band or near it. Electrons or holes crowd the band of so small a cell, and an estimate of that, 0.75 eV, has been taken off the energy. Even so, the vacancy's energy can lie 0.5 eV from a lone one's.", "A learned potential (PET-OMat) gave DFT its first guesses, and found no other low minimum by pushing the atoms around this vacancy. Also relaxed: N1, 0.24 eV higher (its largest move is Al's 0.25 Å and its highest filled level lies about 2.5 eV above the valence band).", "The remaining notes are on the crystal's structure and ground state.", "Another structure of this formula, one from the Materials Project in space group Pna2_1, lies 26 meV per atom below the crystal."]}, "run_times": {"this_property": ["The learned potential PET-OMat, relaxations of a supercell with a vacancy (63 atoms, 2 defect positions): 37 s on 16 vCPUs (AMD EPYC).", "r²SCAN relaxation in a fixed cell, 4 runs (2×2×2 k-mesh, 5 steps): from 15 s (63 atoms) to 37 s (63 atoms, spin-polarised) on 16 vCPUs (AMD EPYC), summing to 85 s.", "r²SCAN single point, 5 runs (63 atoms): from 18 s to 28 s (both of those: 2×2×2 k-mesh, spin-polarised) on 16 vCPUs (AMD EPYC), summing to 2.0 min.", "r²SCAN single point, 4 runs: from 5 s (8 atoms, 64 k-points) to 23 s (63 atoms, 2×2×2 k-mesh) on 4 vCPUs (AMD EPYC), summing to 60 s.", "Together these used 69 vCPU-minutes.", "Its runs, timed or not, include those on the perfect crystal, but not any shared ones behind its element's energy."]}}